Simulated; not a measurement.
{"title": "The residual resistivity of WC (WC type) with Ta on sites of W, 2.9 for each 100 of all its sites, which is 6% of its W sites", "composition, at.%": {"W": 47.1, "C": 50.0, "Ta": 2.9}, "the perfect crystal": "WC (WC type), P-6m2 (187)", "series": ["The residual resistivity of WC (WC type) with Ta on sites of W", "The residual resistivity of WC (WC type) with defects, about 3 for each 100 of all the crystal's sites", "The residual resistivity of carbides with Ta on sites of the other element, about 3 for each 100 of all the crystal's sites"], "method": "The Kubo–Greenwood formula, summed by our own script on the levels and velocities of plane-wave PAW DFT in VASP 6.6.1, in r²SCAN, PBEsol and LDA, all on structures that PBEsol relaxed at 520 eV on 2×2×2 k-points. Each method has one self-consistent run on each cell, on 8 other inequivalent k-points, at 400 eV, with a Gaussian smearing of 0.1 eV and the PBE PAW datasets C, Ta and W. The runs have no spin, and no moments were tried. A periodic cell conducts perfectly by itself, so each one's conductivity, as a mean over directions, was summed with an added scattering rate η of 0.1 to 0.5 eV (a Lorentzian's half width), and fitted to 1/(ρ + aη) + cη. The result is the cells' mean ρ, and the extrapolation is our own. The atoms are at rest, so it leaves out phonons, as well as grain boundaries, surfaces, spin–orbit coupling and localisation beyond the cell.", "structures found by": "Three supercells of different shapes each had 102 W and 102 C sites. In each, 6 random W atoms were replaced by Ta. Each cell was shaken and relaxed on the learned potential PET-MAD, and PBEsol then relaxed its atoms and its cell. The disorder is frozen in, and wasn't annealed. We didn't calculate whether the crystal would hold so much, or would hold it in this form, so a real film may instead have other defects, clusters or a second phase.", "our tests": "We compared about 680 of our results with about 3 defects for each 100 sites, in PBEsol, with the dilute limit by another method and program, which they needn't match exactly. In hosts with ample carriers, about 530 defects with no spin gave a median of 0.99 times that limit, with four fifths between 0.78 and 1.22 times, and all between 0.3 and 2.5. Another 70 weak scatterers, whose limit is under 5 µΩ·cm, gave 0.8 to 2.3 times, and 34 that were run with spin 0.2 to 1.9. In semimetals and other hosts with few carriers, 46 gave 0.1 to 3.3 times. That leaves out the cases that we call unresolved and ten whose guests lay in another place, and no larger amount was compared. The functionals share these errors, so their spread is no bound on them.", "lab check": "This method narrowly passed its lab check on crystals. r²SCAN (or PBEsol, for three with moments) was off by a factor of 1.32 on average, where our limit for passing is 1.35, against the measured residual resistivities of 21 crystals with 2 to 26% of vacancies or solutes. It gave 0.6 to 1.3 times the measured value, but 3.5 times for one nitride whose perfect crystal is unstable. It put in the right order all ten pairs that differ only in amount, and whose measured values differ by over 20%. None had interstitials or exchanged atoms, and none was of NiAl, TiN, Ru, Mo, Rh or Ir.", "doubts": ["The perfect crystal should give zero, but gives 1.4 µΩ·cm in r²SCAN, 1.1 µΩ·cm in PBEsol and 0.88 µΩ·cm in LDA, as the fit can take low transitions between a crystal's own bands for scattering. This value may be too high by about as much.", "Some of these results are doubtful; see the notes after them."], "the methods' range, as % of their mean": 5, "each element's rough share of the states at the Fermi level within the atoms' spheres, in r²SCAN, %": {"W": 80, "C": 14, "Ta": 7}, "the first cell": {"vectors, Å": [[8.713, -0.003, -8.495], [5.806, 10.052, 5.664], [7.263, -7.542, 8.495]], "atoms, Å": [["C", 15.96, -5.88, 1.44], ["C", 14.54, -3.36, -1.39], ["C", 4.36, -0.82, 4.22], ["C", 10.18, -5.88, 7.06], ["C", 2.92, 1.66, 1.44], ["C", 11.62, 1.67, -4.25], ["C", 8.72, -3.35, 4.25], ["C", 8.72, -3.34, 7.06], ["C", 17.42, -3.34, 1.44], ["C", 7.26, -0.84, 1.42], ["C", 7.26, -0.84, 4.25], ["C", 7.26, -0.83, 7.08], ["C", 13.06, -5.88, 4.23], ["C", 5.79, 1.66, -1.39], ["C", 5.81, 1.67, 1.42], ["C", 5.81, 1.68, 4.25], ["C", 14.52, 1.68, -1.42], ["C", 4.36, 4.19, 1.42], ["C", 4.35, 4.19, 4.25], ["C", 18.86, -0.85, 4.27], ["C", 11.62, -3.33, 1.44], ["C", 11.62, -3.35, 4.25], ["C", 11.62, -3.35, 7.08], ["C", 10.17, -0.83, -1.41], ["C", 10.17, -0.83, 1.42], ["C", 10.17, -0.84, 4.25], ["C", 10.16, -0.84, 7.08], ["C", 10.15, -0.85, 9.89], ["C", 8.73, 1.66, -4.27], ["C", 8.73, 1.67, -1.39], ["C", 8.71, 1.67, 1.42], ["C", 8.71, 1.67, 4.25], ["C", 8.71, 1.67, 7.08], ["C", 17.43, 1.67, 1.41], ["C", 7.26, 4.21, -1.39], ["C", 7.26, 4.19, 1.42], ["C", 7.26, 4.19, 4.25], ["C", 7.26, 4.19, 7.08], ["C", 13.09, -0.85, 9.89], ["C", 5.82, 6.69, 4.27], ["C", 14.52, 6.7, -1.42], ["C", 14.52, -3.35, 1.42], ["C", 14.52, -3.33, 4.23], ["C", 13.07, -0.82, -1.39], ["C", 13.07, -0.83, 1.42], ["C", 13.07, -0.84, 4.25], ["C", 13.07, -0.84, 7.08], ["C", 11.62, 1.68, -1.41], ["C", 11.61, 1.67, 1.42], ["C", 11.61, 1.67, 4.25], ["C", 11.61, 1.67, 7.08], ["C", 11.62, 1.69, 9.88], ["C", 20.33, 1.68, 4.27], ["C", 10.16, 4.19, -4.24], ["C", 10.16, 4.19, -1.42], ["C", 10.16, 4.18, 1.42], ["C", 10.16, 4.18, 4.25], ["C", 10.16, 4.19, 7.08], ["C", 10.17, 4.18, 9.9], ["C", 15.97, -0.84, 7.08], ["C", 8.71, 6.7, 1.42], ["C", 8.71, 6.7, 4.25], ["C", 8.71, 6.7, 7.08], ["C", 11.6, -3.36, -4.27], ["C", 7.26, 9.21, 4.25], ["C", 1.46, -0.84, 1.41], ["C", 15.97, -0.84, 1.42], ["C", 15.97, -0.84, 4.25], ["C", 14.52, 1.67, 1.41], ["C", 14.51, 1.67, 4.25], ["C", 14.52, 1.67, 7.08], ["C", 14.52, 1.67, 9.91], ["C", 13.06, 4.19, -1.42], ["C", 13.05, 4.18, 1.39], ["C", 13.04, 4.17, 4.27], ["C", 13.06, 4.18, 7.08], ["C", 13.07, 4.18, 9.91], ["C", 7.25, -5.88, 7.06], ["C", 11.61, 6.7, -1.41], ["C", 11.61, 6.7, 1.42], ["C", 11.61, 6.7, 4.25], ["C", 5.81, -3.35, 1.41], ["C", 5.83, -3.36, 4.22], ["C", 10.16, 9.21, 1.42], ["C", 4.36, -0.85, -1.41], ["C", 4.36, -0.84, 1.41], ["C", 17.42, 1.67, 4.25], ["C", 17.42, 1.67, 7.08], ["C", 15.98, 4.17, 1.39], ["C", 15.97, 4.16, 4.25], ["C", 15.96, 4.17, 7.1], ["C", 10.16, -5.87, 4.25], ["C", 14.52, 6.72, 1.39], ["C", 8.71, -3.33, -1.39], ["C", 8.71, -3.35, 1.42], ["C", 13.07, 9.21, -1.41], ["C", 7.26, -0.84, -4.25], ["C", 7.26, -0.84, -1.41], ["C", 18.9, 4.17, 4.22], ["C", 13.08, -5.88, 1.44], ["C", 11.6, -3.34, -1.42], ["C", 10.17, -0.84, -4.25], ["Ta", 8.72, -5.03, 8.5], ["Ta", 11.62, -5.03, 0.0], ["Ta", 7.26, 2.51, -2.83], ["Ta", 13.07, -2.51, -2.83], ["Ta", 11.62, -0.01, 11.33], ["Ta", 14.52, 5.02, 2.83], ["W", 14.52, 10.04, -2.83], ["W", 5.82, -5.04, 5.66], ["W", 4.36, -2.52, 2.83], ["W", 8.71, 10.05, 2.83], ["W", 2.91, -0.01, 0.0], ["W", 2.91, 0.0, 2.83], ["W", 8.71, -5.03, 2.83], ["W", 8.72, -5.03, 5.66], ["W", 7.26, -2.51, 0.0], ["W", 7.27, -2.52, 2.83], ["W", 7.27, -2.51, 5.66], ["W", 11.61, 10.05, 0.0], ["W", 5.81, -0.01, -2.83], ["W", 5.81, 0.0, 0.0], ["W", 5.81, 0.0, 2.83], ["W", 5.81, 0.01, 5.66], ["W", 4.36, 2.51, 0.0], ["W", 4.36, 2.51, 2.83], ["W", 11.61, 5.02, -5.66], ["W", 11.62, -5.03, 2.83], ["W", 11.62, -5.03, 5.66], ["W", 10.17, -2.51, -2.83], ["W", 10.16, -2.51, 0.0], ["W", 10.17, -2.51, 2.83], ["W", 10.16, -2.51, 5.66], ["W", 10.17, -2.51, 8.49], ["W", 8.72, 0.0, -5.66], ["W", 8.72, -0.01, -2.83], ["W", 8.72, 0.0, 0.0], ["W", 8.71, 0.0, 2.83], ["W", 8.71, 0.0, 5.66], ["W", 8.71, 0.0, 8.49], ["W", 7.26, 2.51, 0.0], ["W", 7.26, 2.51, 2.83], ["W", 7.26, 2.51, 5.66], ["W", 5.81, 5.03, 0.0], ["W", 5.81, 5.02, 2.83], ["W", 5.81, 5.02, 5.66], ["W", 14.53, -5.03, 0.0], ["W", 14.52, -5.04, 2.83], ["W", 13.08, -2.51, 0.0], ["W", 13.07, -2.51, 2.83], ["W", 13.07, -2.51, 5.66], ["W", 11.62, 0.0, -2.83], ["W", 11.62, 0.0, 0.0], ["W", 11.62, 0.0, 2.83], ["W", 11.62, 0.0, 5.66], ["W", 11.62, 0.0, 8.49], ["W", 10.17, 2.51, -5.66], ["W", 10.17, 2.51, -2.83], ["W", 10.17, 2.51, 0.0], ["W", 10.16, 2.51, 2.83], ["W", 10.16, 2.51, 5.66], ["W", 10.17, 2.51, 8.49], ["W", 15.98, -2.51, 5.66], ["W", 8.71, 5.03, 0.0], ["W", 8.71, 5.02, 2.83], ["W", 8.71, 5.02, 5.66], ["W", 8.71, 5.02, 8.49], ["W", 7.27, 7.54, 2.83], ["W", 7.26, 7.53, 5.66], ["W", 15.98, -2.51, 0.0], ["W", 15.97, -2.51, 2.83], ["W", 14.52, 0.0, 0.0], ["W", 14.52, 0.0, 2.83], ["W", 14.52, 0.0, 5.66], ["W", 14.52, -0.01, 8.49], ["W", 13.07, 2.51, -2.83], ["W", 13.06, 2.51, 0.0], ["W", 13.06, 2.5, 2.83], ["W", 13.06, 2.51, 5.66], ["W", 13.07, 2.51, 8.49], ["W", 13.07, 2.51, 11.33], ["W", 11.61, 5.02, -2.83], ["W", 11.61, 5.02, 0.0], ["W", 11.61, 5.02, 2.83], ["W", 11.61, 5.02, 5.66], ["W", 11.62, 5.02, 8.49], ["W", 10.16, 7.53, 0.0], ["W", 10.16, 7.53, 2.83], ["W", 10.16, 7.54, 5.66], ["W", 17.42, 0.0, 2.83], ["W", 17.42, -0.01, 5.67], ["W", 15.98, 2.51, 0.0], ["W", 15.97, 2.5, 2.83], ["W", 15.97, 2.5, 5.67], ["W", 15.97, 2.5, 8.5], ["W", 14.52, 5.02, 0.0], ["W", 14.51, 5.02, 5.67], ["W", 13.07, 7.53, -2.83], ["W", 13.07, 7.54, 0.0], ["W", 13.06, 7.54, 2.83], ["W", 18.88, 2.51, 2.83], ["W", 18.88, 2.5, 5.67], ["W", 17.43, 5.01, 2.83], ["W", 15.97, 7.53, 0.0]]}, "notes_on_the_results": {"doubts": ["In r²SCAN, PBEsol and LDA a higher range of η moves the value by over 20%."]}, "run_times": ["relaxations with the learned potential PET-MAD, and not DFT, 4 runs (204 atoms): 20 to 24 s each on 4 vCPUs (Intel Xeon).", "PBEsol relaxation, in VASP, 4 runs (204 atoms): 679 to 998 s each on 32 vCPUs (AMD EPYC, Intel Xeon).", "r²SCAN single point with optical matrix elements, in VASP, 6 runs (204 atoms): 1,090 to 1,806 s each on 32 vCPUs (AMD EPYC, Intel Xeon).", "PBEsol single point with optical matrix elements, in VASP, 6 runs (204 atoms): 734 to 1,366 s each on 32 vCPUs (AMD EPYC).", "LDA single point with optical matrix elements, in VASP, 6 runs (204 atoms): 692 to 1,366 s each on 32 vCPUs (AMD EPYC, Intel Xeon)."]}